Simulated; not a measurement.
{"formula": "Cs4La3PaS8", "space_group": "R-3m", "property": "band gap", "method": {"name": "HSE06, without phonons or spin–orbit coupling", "program": "dft", "known_error": "In our tests HSE06 left no gap in two magnets that are measured to have one of about 1 eV or more."}, "notes": ["The calculation keeps the crystal's symmetry, so it could miss a gap that needs orbitals or charges to order, or atoms to pair.", "The remaining notes are on the crystal's structure and ground state.", "Few compounds of Pa have been made, so a missing competing phase is likelier than usual.", "A partly filled 5f shell has several states in r²SCAN, and a calculation can end in one that is up to 0.1 eV per atom above the lowest, with another gap and another ranking of the magnetic orders.", "r²SCAN+rVV10 can give a metal moments that are too large, or that the real one lacks, and can choose the wrong order."], "caution": "The crystal's structure or ground state is in some doubt; see the notes after the results.", "structure": {"cell": {"a": 8.507, "c": 24.097}, "sites": [["Cs", "3a", 0, 0, 0], ["Cs", "9e", 0.5, 0, 0], ["La", "9d", 0.5, 0, 0.5], ["Pa", "3b", 0, 0, 0.5], ["S", "6c", 0, 0, 0.2306], ["S", "18h", 0.1599, 0.8401, 0.5626]], "relaxed_in": "r²SCAN+rVV10", "starting_structure": "a calculated one from the Alexandria database"}, "values": {"band_gap_eV": 0.0}, "ground_state": {"method": "r²SCAN+rVV10", "program": "dft", "energy_above_hull_meV_per_atom": 19, "band_gap_eV": 0.0, "band_gap_with_spin_orbit_eV": 0.0, "magnetic_order": "antiferromagnetic", "kind_of_order_is_decided_in_this_method": false}, "notes_on_the_results": {"notes": ["The remaining notes are on the crystal's structure and ground state.", "The ground state's moments on protactinium are the spins alone, without the orbital moments that spin–orbit coupling brings. The real moments on protactinium, and their order, may be quite different, or they may vanish.", "The magnetic order is undecided, since the lowest states are too close to rank with confidence.", "The ground state's Fermi level lies about 0.3 eV above a gap of about 0.3 eV, with 2 electrons between them for every 32 atoms. r²SCAN puts the filled 5f levels of protactinium too high and the empty ones too low, which can close a gap."]}, "run_times": {"this_property": ["HSE06 single point with band energies, 2 runs (32 atoms, 16 k-points, bands at 6 k-points, spin-polarised): 11 to 18 min each on 32 vCPUs (Intel Xeon).", "PBEsol+U single point, 3 runs (32 atoms, 4 k-points, spin-polarised): 89 s to 1.7 min each on 4 vCPUs (Intel Xeon), summing to 4.8 min.", "PBEsol+U search for the lowest filling of the orbitals (32 atoms, 4 k-points, spin-polarised, light settings): 10 min on 4 vCPUs (Intel Xeon).", "Together these used 17 vCPU-hours."]}}